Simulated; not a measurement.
{"formula": "K2Pd3US6", "space_group": "Fmmm", "property": "refractive index and optical absorption", "method": {"name": "r²SCAN by independent particles, moved to HSE06's gap, without excitons, local fields, phonons or spin–orbit coupling", "program": "dft", "known_error": "In our test on PbTe, whose gap spin–orbit coupling nearly closes, this method falsely made it a solar cell of 28% efficiency."}, "notes": ["Spin–orbit coupling, which is left out, splits a partly filled f shell, and may change the gap and this spectrum markedly.", "The onsets share the error of HSE06's gap. We have no test on such magnets, and in our tests on four magnetic dioxides of actinides HSE06 missed the measured gap by 0.3 eV on average.", "Coordinates of k are in the reciprocal axes of the conventional cell.", "The remaining notes are on the crystal's structure and ground state.", "A partly filled 5f shell has several states in r²SCAN, and a calculation can end in one that is up to 0.1 eV per atom above the lowest, with another gap and another ranking of the magnetic orders.", "The ground state's moments on uranium are the spins alone, without the orbital moments that spin–orbit coupling brings. The real moments on uranium, and their order, may be quite different, or they may vanish.", "r²SCAN puts the filled 5f levels of uranium too high and the empty ones too low, so the real gap may be much wider than r²SCAN's.", "r²SCAN can choose the wrong magnetic order, or give one to a crystal that really has none."], "caution": "Some of these results are doubtful; see the notes after them.", "structure": {"cell": {"a": 9.78, "b": 14.157, "c": 16.828}, "sites": [["K", "8f", 0.25, 0.25, 0.25], ["K", "8h", 0, 0.206, 0], ["Pd", "8g", 0.3242, 0, 0], ["Pd", "16n", 0.1611, 0, 0.1578], ["U", "8i", 0, 0, 0.3318], ["S", "16m", 0, 0.114, 0.1996], ["S", "32p", 0.1919, 0.1143, 0.3989]], "relaxed_in": "r²SCAN", "starting_structure": "a measured one from the Crystallography Open Database"}, "values": {"refractive_index_at_long_wavelengths": 2.55, "electronic_permittivity": 6.52, "refractive_index_at_589_nm": 2.48, "refractive_index_at_589_nm_by_polarisation": {"along a": 2.43, "along b": 2.49, "along c": 2.51}, "birefringence_at_long_wavelengths": 0.287, "birefringence_at_589_nm": 0.079, "abbe_number": null, "onset_of_direct_absorption_at_1_per_μm_eV": 1.76, "onset_above_band_gap_eV": 0.21, "onset_of_direct_absorption_at_10_per_μm_eV": 1.79, "direct_absorption_at_589_nm_per_μm": 3.5, "efficiency_of_an_ideal_solar_cell_0.5_μm_thick_by_direct_absorption_percent": 21.8}, "ground_state": {"method": "r²SCAN", "program": "dft", "energy_above_hull_meV_per_atom": 0, "magnetic_order": "ferromagnetic", "kind_of_order_is_decided_in_this_method": false}, "notes_on_the_results": {"notes": ["Spin–orbit coupling takes much of r²SCAN's gap, so this spectrum, which lacks it, may be far from the real one.", "Every transition is moved up by 1.49 eV, which makes the least direct gap 1.76 eV, as in HSE06. The band gap in HSE06 is 1.56 eV, and without phonons nothing is absorbed between the two.", "The transition across r²SCAN's least direct gap, at a point near k = (0.49, 0, 0), is weak: its Kane energy 2|p|²/m is 0.04 eV, as a mean over polarisations (0.00 along a, 0.00 along b and 0.13 along c). The first transition at that point whose mean Kane energy is 1 eV or more lies 1.70 eV higher. But absorption is strong just above that gap, so the transition across the least direct gap doesn't describe the edge.", "Some polarisation reaches 1 per μm at 1.76 eV, and at 1.94 eV all of them do, a spread of 0.17 eV. By axis, it is first reached at 1.76 eV along a, 1.94 eV along b and 1.76 eV along c.", "Up to 9 eV, the mean ε₂, smoothed, has peaks of 3.0 at 1.9 eV, 7.5 at 4.4 eV, 7.7 at 5.0 eV and 4.9 at 8.6 eV.", "Light of 589 nm lies above the direct gap, so the index there is the real part of a complex one, which we haven't tested and which can change fast with the wavelength. The mean index doesn't rise from 656 nm to 486, where it is 2.64 and 2.57, so it has no Abbe number.", "The mean indices, the absorption, its onsets and the efficiency are from n and k averaged over the three principal polarisations, whose permittivities are the eigenvalues of the complex tensor. The electronic permittivity is the mean of those eigenvalues in the static limit, and so needn't be the mean index squared. At 589 nm the three polarisations have indices of 2.43, 2.49 and 2.51, and coefficients 4πk/λ of 4.4, 0.49 and 5.7 per μm. Where the polarisations differ much, a real film or powder can be far from their mean, depending on its grains' size and orientation.", "Sunlight (AM1.5G) offers 27.1 mA/cm² above the band gap of 1.56 eV, of which a film 500 nm thick on a mirror, with no reflection at its front, absorbs 18.9 by direct transitions. With only the radiative loss of a perfect absorber with that gap, a film's efficiency would be 21.8%. That is as uncertain as the absorption near the edge.", "The shift exceeds the gap that it corrects, so the strength of the absorption near the edge is uncertain. Where that absorption is strong, the index is uncertain too, even at long wavelengths. In a magnet one shift for all transitions is crude, and those within an ion's own shell, which colour many such crystals, are missing. With uranium, spin–orbit coupling could lower the edge by anything from almost nothing to about 1.2 eV, depending on which states form it. If p, d or f levels of uranium form a band edge, spin–orbit coupling mixes them, which can brighten a weak or forbidden transition, though not one that parity forbids, and can shrink the spread between polarisations. r²SCAN misplaces the f levels of uranium, so the transitions from or to them are unreliable.", "The remaining notes are on the crystal's structure and ground state.", "The magnetic order is undecided, since the lowest states are too close to rank with confidence.", "A run with spin–orbit coupling can settle in several states, so it was started both afresh and from the saved density of a run without the coupling. The start from the density gives the values with the coupling, since it ended 273 meV per uranium atom below the fresh start, which had no gap, or one under 0.05 eV. These starts can't rule out a still lower state. Each run that read the density was on the DFT code, and its time includes a repeat of the run that saved it."]}, "run_times": {"this_property": ["HSE06 single point with band energies, 2 runs (24 atoms, 3×3×3 k-mesh, bands at 7 k-points, spin-polarised): 9.6 to 11 min each on 32 vCPUs (AMD EPYC).", "PBEsol+U single point, 2 runs (24 atoms, 4 k-points, spin-polarised): 21 to 35 s each on 4 vCPUs (AMD EPYC).", "PBEsol+U search for the lowest filling of the orbitals (24 atoms, 4 k-points, spin-polarised, light settings): 2.5 min on 4 vCPUs (AMD EPYC).", "r²SCAN single point with independent-particle optics, 2 runs (24 atoms, 192 k-points, spin-polarised): 3.2 min (1 k-point for the optics, 84 empty bands) and 70 min (161 empty bands) on 16 vCPUs (AMD EPYC).", "Together these used 30 vCPU-hours."]}}